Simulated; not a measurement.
{"formula": "KF", "space_group": "Fm-3m", "property": "the elastic constants, and the bulk, shear and Young's moduli", "method": {"name": "small strains, starting from the crystal as relaxed in revPBE", "program": "our DFT code", "run_in": "revPBE", "as_run": ["Our DFT code strained the relaxed crystal, in revPBE."], "in_general": "The cell is strained slightly along each independent direction, its atoms are relaxed, and the elastic constants are read from the stresses, in the ground state's own method and magnetic order. The moduli are Hill's means for a dense polycrystal at 0 K. They say how a perfect crystal gives at first, and nothing of when it yields or breaks. Our DFT code, VASP or ABINIT gives the forces and stresses, and our own scripts fit the constants to them. Outside our DFT code they also relax the atoms, and they correct VASP's stress for its cutoff."}, "notes": ["Our DFT code strained the relaxed crystal, in revPBE."], "values": {"bulk_modulus_in_GPa": 23, "shear_modulus_in_GPa": 14, "Young's_modulus_in_GPa": 36}, "structure": {"cell": {"a": 5.554}, "sites": [["K", "4a", 0, 0, 0], ["F", "4b", 0.5, 0.5, 0.5]], "relaxed_in": "revPBE", "starting_structure": "a measured one from the Crystallography Open Database"}, "notes_on_the_results": {"notes": ["Elastic constants in GPa (atoms relaxed under strains of about 1%): C₁₁ = 44.4, C₁₂ = 12.7, C₄₄ = 13.3.", "A polycrystal, by Hill's mean: bulk modulus 23.2 GPa, shear modulus 14.3 GPa, Young's modulus 35.6 GPa, Poisson's ratio 0.24."]}, "run_times": {"this_calculation": ["Our DFT code, revPBE relaxation in a fixed cell for the elastic constants, 2 runs (2 atoms, 432 k-points, 1 step): 1 s each on 4 vCPUs (Intel Xeon)."]}}